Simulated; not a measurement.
{"formula": "MnPd3Pt4", "space_group": "C2/m", "property": "magnetic moments under pressure", "method": {"name": "r²SCAN, from cells of slightly less and more volume with the shape and atoms relaxed, at 0 K", "program": "dft", "known_error": "In our tests of r²SCAN on three strongly magnetic metals, the net moment's fall with pressure was within 12% of the measured one in two of them, but three times too small in YFe₂, and in 29 crystals whose d ln m/d ln V was 1 or more, another meta-GGA found no magnetic order in half, and typically differed by a factor of two in the rest."}, "notes": ["The values leave out spin–orbit coupling.", "The remaining notes are on the crystal's structure and ground state.", "r²SCAN can give a metal moments that are too large, or that the real one lacks, and can choose the wrong order."], "caution": "The crystal's structure or ground state is in some doubt; see the notes after the results.", "structure": {"cell": {"a": 18.252, "b": 2.775, "c": 4.757, "beta": 94.87}, "sites": [["Mn", "2a", 0, 0, 0], ["Pd", "2d", 0, 0.5, 0.5], ["Pd", "4i", 0.2512, 0, 0.751], ["Pt", "4i", 0.1234, 0, 0.3765], ["Pt", "4i", 0.3782, 0, 0.1226]], "relaxed_in": "r²SCAN", "starting_structure": "a calculated one from the Alexandria database"}, "values": {"log_moment_slope_with_log_volume": 0.34, "hydrostatic_bulk_modulus_GPa": 215}, "ground_state": {"method": "r²SCAN", "program": "dft", "energy_above_hull_meV_per_atom": 26, "magnetic_order": "antiferromagnetic"}, "notes_on_the_results": {"notes": ["With 2% less and more volume (steps of 0.02 in ln V), and the shape and atoms relaxed, in the same magnetic order, the pressure changes by +4.54 and −4.08 GPa, which is a bulk modulus of 215 GPa. Each 1% of volume changes a by 0.38%, b by 0.33% and c by 0.29%, and the angles too.", "The integral of the spin density's size, which is 0.58 μB per atom, changes by −0.69% when squeezed and by +0.66% when stretched, so d ln m/d ln V is 0.34.", "The remaining notes are on the crystal's structure and ground state.", "Another structure of this formula, one from Alexandria in space group I4/mmm, lies 20 meV per atom below the crystal."]}, "run_times": {"this_property": ["r²SCAN relaxation in a fixed cell, 11 runs (16 atoms, 420 k-points, spin-polarised): from 2.8 min to 6.1 min (both of those: 3 steps) on 16 vCPUs (Intel Xeon), summing to 43 min."]}}